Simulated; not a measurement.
{"formula": "BaAg2HfF8", "space_group": "P2/m", "property": "electronic permittivity and Born charges", "method": {"name": "HSE06 perturbation theory, with the ions held, on the structure from r²SCAN", "program": "dft", "known_error": "In our tests of HSE06 on 19 crystals without moments, the electronic permittivity was typically 2% from the measured one, and at worst 35% too low."}, "notes": ["The indices and the reflectance, at normal incidence, hold well below the gap and above the vibrations, and the polarisability is by Clausius and Mossotti's relation. A single permittivity is a mean over directions, and the single index and the reflectance follow from the mean electronic permittivity. The principal indices are listed lowest first, and the birefringence is their spread.", "Tensors have x along a and y in the plane of a and b, and a Born tensor is that of the atom at its site's listed position, with a row for each direction of the field. An element's sites are numbered in the structure's order.", "The values leave out spin–orbit coupling.", "The remaining notes are on the crystal's structure and ground state.", "r²SCAN puts Cu's and Ag's filled d levels too high, so such a compound's gap is typically 1 to 2 eV too narrow, and can close."], "caution": "Some of these results are doubtful; see the notes after them.", "values": {"electronic_permittivity": 2.37, "refractive_index": 1.54, "principal_refractive_indices": [1.525, 1.542, 1.555], "birefringence": 0.03, "reflectance_below_the_gap": 0.045, "electronic_polarisability_Å3_per_formula_unit": 14.6, "electronic_permittivity_tensor": [[2.34, 0, 0.02], [0, 2.42, 0], [0.02, 0, 2.36]], "born_charges_e": [{"site": "Ag", "mean": 1.34, "tensor": [[1.07, 0, -0.18], [0, 1.54, 0], [-0.23, 0, 1.42]]}, {"site": "Ba", "mean": 2.66, "tensor": [[3.01, 0, 0.05], [0, 2.67, 0], [0.08, 0, 2.3]]}, {"site": "Hf", "mean": 4.69, "tensor": [[4.53, 0, 0.24], [0, 4.9, 0], [0.43, 0, 4.65]]}, {"site": "F1", "mean": -1.27, "tensor": [[-1.33, 0, 0], [0, -1.25, 0], [0.03, 0, -1.23]]}, {"site": "F2", "mean": -1.24, "tensor": [[-1.48, 0, -0.57], [0, -0.94, 0], [-0.54, 0, -1.3]]}, {"site": "F3", "mean": -1.25, "tensor": [[-1.02, -0.19, 0.3], [-0.2, -1.57, 0.41], [0.24, 0.42, -1.18]]}]}, "structure": {"cell": {"a": 4.454, "b": 7.858, "c": 5.586, "beta": 95.83}, "sites": [["Ag", "2i", 0, 0.2472, 0], ["Ba", "1g", 0.5, 0, 0.5], ["Hf", "1h", 0.5, 0.5, 0.5], ["F", "2m", -0.0207, 0, 0.2459], ["F", "2n", 0.1121, 0.5, 0.2834], ["F", "4o", 0.3922, 0.3061, 0.7121]], "relaxed_in": "r²SCAN", "starting_structure": "a calculated one from the Alexandria database"}, "ground_state": {"method": "r²SCAN", "program": "dft", "energy_above_hull_meV_per_atom": 97, "magnetic_order": "none"}, "notes_on_the_results": {"notes": ["The structure's stability wasn't tested in HSE06. In r²SCAN a vibration at Γ is imaginary, at 70i cm⁻¹."]}, "run_times": {"this_property": ["HSE06 single point (12 atoms, 24 k-points): 15 s on 16 vCPUs (Intel Xeon).", "HSE06 DFPT permittivity and Born charges with their ground state (12 atoms, 24 k-points, further k-points of its own for the field's response): 90 s on 16 vCPUs (Intel Xeon).", "Together these used 28 vCPU-minutes."]}}